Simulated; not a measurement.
{"material": "amorphous SiO₂/largely crystalline HfO₂ with an oxide layer of Tl, at 3.6×10¹⁴ cations/cm²", "family": "thinner and thicker dipole layers between amorphous silica and largely crystalline hafnia", "design": {"dopant": "Tl", "codopant": null, "share": 50, "cations": 4}, "added_cations_1e14_per_cm2": {"Tl": 3.63}, "method": "Learned potentials made this structure. NEP89 quenched the two films, and PET-MAD relaxed them, and then, with every mass set to 25 u, melted the middle of the stack at 5000 K, held it at 3200 K for 4.5 ps, cooled it to 1400 K in 9 ps and then to 100 K, and relaxed it. r²SCAN at 500 eV (PAW, Γ point, dipole correction) then relaxed it for up to 12 steps, towards 0.12 eV/Å. Atoms tagged 0 stayed where the potentials put them, and those tagged 2 moved as one body. The undoped stacks' and crystalline oxides' values were calculated beforehand in the DFT code, with the same PAW files. A threshold shift is the vacuum step of a blank, which is the same stack with a layer of HfO₂, less this stack's. The blank's layer has as many cations as this one. What HSE06 adds to the blank is taken from a blank with eight. No cell was tested for whether bonds still join the silica to the hafnia.", "check_against_measurements": "At this dose the method failed its check. With La, Al and Y, mean shifts from the blank were 0.165 V off, where predicting no shift gives 0.166, though the three came out in the measured order. From the stack with no layer, which wasn't the check's zero, they were 0.05 V off. The measured values were interpolated or scaled from other doses, and the other elements and quantities are unchecked at this one. No measured shift was compared for Tl.", "limits": "There is no silicon channel, gate metal or fixed charge, and the layer was put at the interface by hand. The potentials have no explicit long-range electrostatics. PET-MAD's energies favour large dipoles more than r²SCAN's do, so it probably exaggerates differences between layers. The slab's free faces can set its gap. The melt's height is fixed by an assumed volume for each oxide, which the added thickness mostly repeats.", "note": "This is one small glass. Its step scatters from glass to glass by 0.6 to 1.2 V, depending on the layer, so only the mean of many is a prediction. A state's shares are as the DFT code divides it among the atoms, and another division would give other shares.", "zero_of_the_shifts": "The blank only adds HfO₂ to HfO₂, which should shift nothing, yet its vacuum step lies 0.21 ± 0.05 V from that of the stack with no layer, for an unknown cause. So the zero of these shifts is unsure by about that much, and those from the blank were mostly more negative than the measured ones.", "threshold_shift_of_all_cells_V": {"mean": -0.675, "standard_error": 0.078, "cells": 127, "mean_from_the_stack_with_no_layer": -0.463}, "r2SCAN": {"vacuum_step_hafnia_less_silica_eV": -1.531, "slab_gap_eV": 3.724, "highest_filled_state_shares": {"O": 0.78, "Si": 0.03, "Hf": 0.01, "Tl": 0.19}, "lowest_empty_state_shares": {"O": 0.38, "Si": 0.01, "Hf": 0.14, "Tl": 0.46}, "threshold_shift_V": 0.359, "largest_force_left_eV_per_angstrom": 0.055, "dopants": {"Tl": {"effective_coordination_number": 6.07, "oxygen_bond_angstrom": 2.934, "share_of_its_oxygens_on_Si": 0.7, "share_of_its_oxygens_on_Hf": 0.56}}, "Si_O_Si_bridges": 43, "oxygens_on_one_Si": 11, "O_O_bonds": 0}, "structure_from_the_learned_potentials": {"cell_angstrom": [10.5, 10.5, 28.0], "elements": "O Si O Si O O O Si O O Si Si O O Si Si O Si O Si O O O O O O Si O O Si Si O Si O O O O O O O O O Si O Si Si Si Si O O O O O O O O Si Si O O O O Si Si O O Si O O O O Si O O Hf O Hf O O O O O O O Hf Hf O Hf O O O O O O O O O O O Hf O Hf O O O Hf Hf O Hf O Hf O O O O Hf O O O O O Hf Hf Hf O Hf O Hf O O O O O Hf Hf O Hf Hf Hf O Hf O Hf O O Tl Tl O Tl Tl", "tags": "100110101110011100010110001110011100100000011001011110001000101100111110121121111111111222122111222222212111222122212121222111112221211222211122111111", "positions_angstrom": [[5.431, 1.007, 12.14], [8.084, 5.656, 6.655], [2.458, 1.23, 7.851], [8.589, 9.842, 11.7], [4.058, 6.127, 10.001], [4.621, 7.228, 5.56], [2.415, 2.964, 9.902], [8.967, 0.831, 7.239], [3.82, 6.902, 12.514], [8.41, 7.108, 10.432], [2.774, 3.241, 11.448], [7.81, 8.662, 6.856], [7.625, 8.585, 8.49], [1.664, 7.7, 14.277], [3.041, 6.205, 11.284], [6.689, 9.267, 9.619], [8.011, 5.58, 8.283], [2.859, 3.557, 5.822], [8.404, 7.239, 6.328], [8.018, 4.477, 11.957], [5.014, 1.647, 7.298], [7.839, 8.591, 12.492], [9.316, 0.477, 12.57], [6.356, 9.006, 6.224], [0.539, 3.223, 8.02], [4.599, 8.04, 8.023], [5.691, 2.367, 11.346], [8.916, 4.664, 10.587], [7.129, 5.911, 12.249], [5.016, 5.669, 5.974], [3.93, 6.607, 8.45], [7.492, 10.323, 10.571], [1.231, 7.392, 9.28], [2.355, 4.795, 11.748], [9.648, 1.973, 6.291], [4.716, 5.544, 7.552], [0.677, 0.802, 10.766], [10.43, 6.488, 9.007], [6.643, 5.344, 5.89], [5.637, 10.237, 8.813], [2.336, 6.854, 8.207], [2.965, 3.714, 7.433], [6.07, 1.26, 8.445], [6.941, 3.289, 11.817], [7.291, 7.371, 11.538], [10.417, 3.417, 6.501], [4.815, 8.59, 6.494], [0.833, 9.159, 14.242], [9.85, 0.458, 8.534], [9.726, 9.219, 10.741], [7.312, 2.929, 17.01], [2.127, 2.035, 12.308], [1.814, 7.164, 10.786], [3.967, 4.629, 5.227], [7.546, 1.38, 7.798], [0.984, 8.976, 9.099], [8.007, 4.036, 18.001], [3.644, 0.997, 6.709], [3.87, 9.921, 6.279], [9.304, 4.615, 6.27], [4.376, 3.303, 11.63], [1.226, 3.705, 5.518], [8.99, 5.92, 9.539], [0.568, 1.076, 12.464], [8.76, 9.914, 6.452], [3.258, 1.998, 5.462], [0.075, 10.168, 9.752], [6.095, 8.11, 10.635], [5.86, 2.199, 9.725], [8.939, 4.116, 13.202], [9.87, 8.441, 14.3], [2.073, 2.758, 8.386], [0.203, 2.085, 13.739], [3.242, 9.192, 20.951], [10.195, 1.69, 18.426], [10.074, 2.553, 16.617], [1.49, 8.078, 21.237], [3.15, 7.729, 16.91], [1.557, 5.502, 18.059], [1.493, 7.898, 19.115], [1.166, 9.896, 15.633], [6.51, 7.725, 16.834], [8.602, 0.493, 18.306], [4.97, 7.84, 19.02], [1.643, 9.182, 17.41], [3.23, 6.617, 18.659], [4.072, 5.118, 17.841], [10.241, 0.165, 22.339], [8.489, 4.262, 22.766], [4.988, 4.262, 22.773], [3.701, 5.378, 15.162], [8.492, 1.456, 22.714], [1.493, 9.516, 22.763], [4.962, 2.214, 19.048], [4.628, 8.78, 14.941], [1.48, 2.686, 19.145], [10.24, 9.192, 20.95], [8.489, 9.514, 22.765], [4.99, 6.705, 22.716], [3.242, 5.412, 22.342], [10.237, 1.415, 20.755], [3.242, 0.161, 22.342], [1.487, 6.706, 22.708], [8.597, 7.637, 19.088], [1.486, 1.458, 22.712], [10.01, 3.537, 14.859], [2.644, 4.456, 16.597], [2.989, 2.559, 16.808], [6.741, 0.163, 22.342], [3.243, 3.942, 20.951], [8.489, 2.827, 21.24], [0.078, 7.609, 16.941], [6.736, 3.943, 20.952], [3.242, 1.415, 20.76], [4.991, 9.513, 22.769], [3.094, 1.557, 18.529], [6.735, 6.666, 20.76], [6.034, 0.162, 17.137], [6.738, 9.194, 20.95], [1.101, 0.286, 18.389], [10.24, 6.664, 20.755], [8.489, 8.078, 21.239], [6.739, 5.411, 22.344], [3.578, 7.18, 14.44], [3.438, 10.172, 17.745], [10.348, 6.512, 18.654], [0.988, 4.891, 15.231], [6.829, 1.436, 18.391], [1.493, 4.264, 22.765], [3.242, 6.665, 20.758], [4.994, 1.456, 22.718], [9.309, 4.994, 17.97], [8.492, 6.703, 22.709], [6.807, 6.946, 18.594], [4.977, 9.004, 16.882], [10.241, 3.94, 20.95], [4.99, 8.075, 21.241], [1.492, 2.826, 21.238], [10.241, 5.412, 22.338], [8.912, 5.421, 15.369], [10.334, 6.662, 15.225], [8.448, 2.923, 19.153], [4.989, 2.825, 21.242], [6.739, 1.417, 20.758], [1.26, 10.145, 13.047], [3.623, 10.053, 11.055], [4.07, 1.251, 14.218], [6.797, 5.039, 18.321], [8.272, 10.355, 15.299], [6.424, 4.774, 15.088]]}, "structure_after_r2SCAN": {"cell_angstrom": [10.5, 10.5, 28.0], "elements": "O Si O Si O O O Si O O Si Si O O Si Si O Si O Si O O O O O O Si O O Si Si O Si O O O O O O O O O Si O Si Si Si Si O O O O O O O O Si Si O O O O Si Si O O Si O O O O Si O O Hf O Hf O O O O O O O Hf Hf O Hf O O O O O O O O O O O Hf O Hf O O O Hf Hf O Hf O Hf O O O O Hf O O O O O Hf Hf Hf O Hf O Hf O O O O O Hf Hf O Hf Hf Hf O Hf O Hf O O Tl Tl O Tl Tl", "tags": "100110101110011100010110001110011100100000011001011110001000101100111110121121111111111222122111222222212111222122212121222111112221211222211122111111", "positions_angstrom": [[5.42, 1.022, 12.126], [8.084, 5.656, 6.655], [2.458, 1.23, 7.851], [8.6, 9.857, 11.702], [4.067, 6.14, 10.003], [4.621, 7.228, 5.56], [2.432, 3.014, 9.888], [8.967, 0.831, 7.239], [3.833, 6.99, 12.498], [8.428, 7.122, 10.428], [2.789, 3.296, 11.43], [7.81, 8.662, 6.856], [7.625, 8.585, 8.49], [1.728, 7.854, 14.256], [3.059, 6.255, 11.286], [6.697, 9.278, 9.616], [8.011, 5.58, 8.283], [2.859, 3.557, 5.822], [8.404, 7.239, 6.328], [7.999, 4.491, 11.93], [5.014, 1.647, 7.298], [7.844, 8.6, 12.479], [9.327, 0.513, 12.551], [6.356, 9.006, 6.224], [0.539, 3.223, 8.02], [4.599, 8.04, 8.023], [5.688, 2.379, 11.332], [8.917, 4.671, 10.578], [7.106, 5.921, 12.208], [5.016, 5.669, 5.974], [3.93, 6.607, 8.45], [7.505, 10.33, 10.567], [1.232, 7.394, 9.277], [2.385, 4.844, 11.763], [9.648, 1.973, 6.291], [4.716, 5.544, 7.552], [0.668, 0.855, 10.729], [10.43, 6.488, 9.007], [6.643, 5.344, 5.89], [5.637, 10.237, 8.813], [2.336, 6.854, 8.207], [2.965, 3.714, 7.433], [6.07, 1.26, 8.445], [6.94, 3.292, 11.801], [7.297, 7.387, 11.519], [10.417, 3.417, 6.501], [4.815, 8.59, 6.494], [0.862, 9.281, 14.187], [9.85, 0.458, 8.534], [9.75, 9.24, 10.757], [7.402, 3.172, 16.906], [2.111, 2.107, 12.277], [1.813, 7.181, 10.786], [3.967, 4.629, 5.227], [7.546, 1.38, 7.798], [0.984, 8.976, 9.099], [8.104, 4.285, 17.892], [3.644, 0.997, 6.709], [3.87, 9.921, 6.279], [9.304, 4.615, 6.27], [4.388, 3.331, 11.618], [1.226, 3.705, 5.518], [8.991, 5.927, 9.534], [0.575, 1.152, 12.418], [8.76, 9.914, 6.452], [3.258, 1.998, 5.462], [0.086, 10.181, 9.747], [6.101, 8.118, 10.622], [5.852, 2.206, 9.716], [8.905, 4.16, 13.193], [9.909, 8.555, 14.221], [2.073, 2.758, 8.386], [0.186, 2.17, 13.687], [3.311, 9.452, 20.867], [10.257, 1.894, 18.391], [10.136, 2.714, 16.567], [1.559, 8.338, 21.152], [3.23, 7.953, 16.814], [1.629, 5.751, 17.998], [1.564, 8.148, 19.031], [1.155, 10.077, 15.557], [6.59, 7.987, 16.75], [8.641, 0.736, 18.299], [5.042, 8.093, 18.937], [1.709, 9.4, 17.325], [3.31, 6.857, 18.574], [4.132, 5.324, 17.814], [10.31, 0.425, 22.255], [8.558, 4.522, 22.681], [5.057, 4.522, 22.689], [3.75, 5.584, 15.154], [8.561, 1.716, 22.63], [1.562, 9.776, 22.679], [5.025, 2.456, 18.97], [4.685, 9.002, 14.849], [1.555, 2.923, 19.052], [10.309, 9.452, 20.866], [8.558, 9.774, 22.681], [5.059, 6.965, 22.632], [3.311, 5.672, 22.257], [10.306, 1.675, 20.671], [3.311, 0.421, 22.258], [1.556, 6.966, 22.624], [8.666, 7.883, 19.005], [1.555, 1.718, 22.628], [10.066, 3.666, 14.804], [2.698, 4.653, 16.568], [3.087, 2.76, 16.732], [6.81, 0.423, 22.258], [3.312, 4.202, 20.866], [8.558, 3.087, 21.155], [0.132, 7.803, 16.859], [6.805, 4.203, 20.868], [3.311, 1.675, 20.675], [5.06, 9.773, 22.685], [3.164, 1.769, 18.448], [6.804, 6.926, 20.676], [6.093, 0.42, 17.049], [6.807, 9.454, 20.865], [1.163, 0.5, 18.305], [10.309, 6.924, 20.671], [8.558, 8.338, 21.155], [6.808, 5.671, 22.259], [3.64, 7.371, 14.416], [3.496, 10.397, 17.648], [10.422, 6.754, 18.581], [1.044, 5.032, 15.174], [6.88, 1.7, 18.299], [1.562, 4.524, 22.681], [3.311, 6.925, 20.674], [5.063, 1.716, 22.634], [9.42, 5.224, 17.879], [8.561, 6.963, 22.625], [6.882, 7.202, 18.506], [5.055, 9.252, 16.78], [10.31, 4.2, 20.866], [5.059, 8.335, 21.156], [1.561, 3.086, 21.154], [10.31, 5.672, 22.254], [8.976, 5.546, 15.298], [10.384, 6.804, 15.166], [8.509, 3.192, 19.069], [5.058, 3.085, 21.158], [6.808, 1.677, 20.674], [1.308, 10.24, 12.984], [3.638, 10.068, 11.025], [4.021, 1.338, 14.181], [6.901, 5.302, 18.197], [8.444, 10.645, 15.293], [6.481, 4.953, 15.0]]}, "run_times": ["melt and quench of 2 cells with the learned potential PET-MAD, 64 runs (150 atoms): 1,851 to 4,333 s each on 4 vCPUs (AMD EPYC, Intel Xeon).", "r²SCAN relaxation, 127 runs (150 atoms): 107 to 1,980 s each on 16 vCPUs (AMD EPYC, Intel Xeon).", "HSE06 single point, 4 runs (150 atoms): 478 to 861 s each on 16 vCPUs (AMD EPYC, Intel Xeon)."]}